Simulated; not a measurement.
{"film": "amorphous In–Ga–Zn oxide (In:Ga:Zn = 1:3:6)", "defect": "one H in an oxygen vacancy", "method": "Plane-wave PAW DFT in VASP 6.6.1, with the potentials In_d, Ga_d_GW, Zn, O and H, at 450 eV, in a periodic amorphous cell of about 72 metal atoms, made self-consistent at the one k-point (¼, ¼, ¼). Each run begins with a rough one in PBEsol, which in a charged cell gives a BRMIX warning, as it starts from neutral atoms. Every run is a single point at a structure that r²SCAN relaxed in our DFT code, in a cell that a learned potential had quenched. A defect's structure is a minimum from a search about one site. It needn't be the lowest there, nor its charge the stable one. The cell has one defect for about 100 O, and a uniform background cancels any charge. Its O are matched to the perfect film's by the least movement, which also names any vacant site, and a distance from the defect is from the nearest of that site and its H. r²SCAN and LAK are meta-GGAs, and HSE06 is a screened hybrid. A quadrupole coupling, as NMR sees it, is C_Q = eQV_zz/h, where V_zz is the largest principal value in size of the electric field gradient at the nucleus, with the atoms at rest and no spin. η is that tensor's asymmetry, from 0 to 1, and near 1 the sign of C_Q means little. Q is 2.85783 for ²H, −25.58 for ¹⁷O, 772 for ¹¹⁵In, 107 for ⁷¹Ga and 122 for ⁶⁷Zn, in mb (Pyykkö, Mol. Phys. 116, 1328, 2018), the last good to 8%. The cores are frozen, so their polarisation is left out. The atoms described are any H, any hydroxyl's O, the nearest metal to any H on metal and, where electrons are trapped, the nearby metal or pair of metals whose spheres gain most s electrons in r²SCAN. Beside an H, those must also match the metals that hold the electrons in our DFT code. If that leaves no O or no metal, the most changed one is added, which is that within 4 Å whose 1s level the defect moves most, up or down. In, Ga and Zn count as bonded to O within 2.65, 2.35 and 2.5 Å, and to H within 2.45, 2.2 and 2.25, and H to O within 1.3.", "film's_making": "The film is modelled by 8 cubic, periodic and stoichiometric cells of 154 atoms, with no surface and no hydrogen of their own. A learned potential cooled each from a melt, at 10 K/ps from 1,900 to 700 K, at no pressure. r²SCAN relaxed the cells to zero pressure, though a cube keeps a shear stress of about 1 GPa, and aged them: it put a vacancy (neutral, and +2) or a proton at each O, or a hydride beside each metal atom, relaxed, undid that and relaxed again, and kept any form that was over 0.04 eV lower with no O–O or metal–metal bond. A wider search can still find lower ones. A sputtered or ALD film isn't made so, and its structure may differ.", "known_errors": "Against PySCF's r²SCAN with all electrons in 11 small molecules, the gradients at In, Ga and Zn were on average 10 to 12% too small with the usual potentials, and 2 to 4% with semicore ones, which free the next s and p shells. With either they were about 4% too small at O, and 3% too large at H. In four cells of amorphous InGaZnO₄, semicore potentials raised In's by 10%, Ga's by 9% and Zn's by 4%. No value here is corrected for that. In five defects' cells with the usual potentials, a cutoff of 600 eV or four k-points moved an element's in r²SCAN by under 1% on average. No larger cell was tried, and no second code has repeated a film.", "lab_check": "Against seven measured couplings of Zn, Ga and O in crystalline oxides and hydroxides, r²SCAN's median miss was 20%, which misses our bar of 15%, LAK's 20% and HSE06's 18%. r²SCAN's were 20 to 26% too small at three Ga, 43% at the one Zn, and up to 17% too large at three O. With semicore potentials, which we tried afterwards, its median miss was 18%. We found none at In or H, or in a film.", "series": "Quadrupole couplings: single H atoms in oxygen vacancies in amorphous In–Ga–Zn oxide (In:Ga:Zn = 1:3:6)", "cell": {"name": "cell 3, site 120", "atoms_with_no_defect": "In7 Ga21 Zn42 O84", "side_Å": 12.53, "film's_density_g/cm³": 5.44}, "charge": "+1", "hydrogen_is": "H on metal", "metals_about_the_vacant_site_in_the_perfect_film": "GaZn3", "atoms_within_4_Å_of_the_defect_or_described_below,_by_their_numbers_in_this_cell,_xyz_in_Å": "the vacant site: -0.19 0.03 -0.06; H 153: 0.00 0.00 0.00; Ga 8: 1.33 0.88 -0.12; Zn 52: -1.38 1.73 -0.08; Zn 60: -1.49 -0.73 -1.89; O 111: -2.61 0.50 -0.98; O 118: 0.46 2.58 -0.19; Zn 32: -0.18 -1.96 1.85; O 99: 0.96 -2.58 0.45; O 115: 2.09 0.73 -1.80; O 124: 2.54 0.56 1.32; O 88: 0.39 -0.40 2.88; O 129: -2.08 -1.81 1.53; O 145: -1.65 -2.49 -1.32; O 70: -0.52 0.11 -3.23; O 91: -1.12 2.24 2.11; Zn 69: 0.53 -2.95 -1.35; Ga 24: -0.63 1.05 3.38; Ga 14: 2.24 -0.43 2.92; In 5: 1.53 -0.40 -3.50; Ga 12: -2.48 -3.07 0.25; O 84: -3.59 0.66 1.82; Zn 35: 2.85 -2.70 0.57", "nuclei": [{"nucleus": "²H of atom 153", "is": "an H on metal", "neighbours_(and_how_many_O_each_metal_has)": "Ga at 1.60 Å (3 O), Zn at 2.22 Å (4 O); nearest O at 2.63 and 2.79 Å", "C_Q_MHz": {"r²SCAN": 0.063, "LAK": 0.066, "HSE06": 0.064}, "η": {"r²SCAN": 0.09, "LAK": 0.09, "HSE06": 0.1}}, {"nucleus": "¹⁷O of atom 111", "is": "the most changed O within 4 Å", "neighbours_(and_how_many_O_each_metal_has)": "Zn at 1.90 Å (3 O), Ga at 1.93 Å (4 O), Zn at 1.95 Å (4 O), Zn at 2.21 Å (4 O)", "from_the_defect_Å": 2.63, "in_the_perfect_film": "Ga at 1.90 Å (4 O), Zn at 1.92 Å (4 O), Zn at 2.03 Å (4 O), Zn at 2.09 Å (5 O)", "moved_from_there_Å": 0.19, "in_the_perfect_film_in_r²SCAN": {"C_Q_MHz": 3.14, "η": 0.38}, "C_Q_MHz": {"r²SCAN": 3.83, "LAK": 3.65, "HSE06": 3.93}, "η": {"r²SCAN": 0.39, "LAK": 0.43, "HSE06": 0.37}}, {"nucleus": "⁷¹Ga of atom 8", "is": "the nearest metal to an H on metal", "neighbours": "O at 1.85, 1.91 and 1.91 Å; H at 1.60 Å; nearest metal Zn at 2.84 Å", "from_the_defect_Å": 1.6, "in_the_perfect_film": "O at 1.84, 1.85, 1.87 and 1.91 Å; nearest metal Zn at 2.86 Å", "moved_from_there_Å": 0.11, "in_the_perfect_film_in_r²SCAN": {"C_Q_MHz": -4.9, "η": 0.25}, "C_Q_MHz": {"r²SCAN": -11.3, "LAK": -11.2, "HSE06": -11.7}, "η": {"r²SCAN": 0.36, "LAK": 0.37, "HSE06": 0.38}}], "other_atoms_within_4_Å": {"columns": "the atom (and its neighbours), its distance from the defect in Å, C_Q in MHz in the perfect film in r²SCAN, the same here in r²SCAN, LAK and HSE06, and η here in r²SCAN", "rows": ["Zn 52 (4 O and 1 H, was 5 O) 2.07 34.3 28.4 29.1 29.0 0.63", "Zn 60 (3 O, was 4 O) 2.38 22.0 56.2 57.1 56.8 0.27", "O 118 (InGaZn2) 2.63 -3.48 -2.64 -2.46 -2.83 0.70", "Zn 32 (4 O) 2.70 -13.1 18.3 18.8 19.0 0.68", "O 99 (Zn3) 2.79 2.93 4.42 4.12 4.52 0.55", "O 115 (InGaZn) 2.85 5.68 5.68 5.28 5.92 0.59", "O 124 (Ga3) 2.92 5.56 5.51 5.09 5.78 0.81", "O 88 (Ga2Zn) 2.93 5.33 5.69 5.33 5.85 0.47", "O 129 (Ga2Zn) 3.08 5.61 5.38 5.05 5.55 0.74", "O 145 (GaZn3) 3.18 3.28 -3.13 -2.94 -3.28 0.73", "O 70 (In2Zn) 3.19 5.98 5.90 5.36 6.20 0.30", "O 91 (InGaZn2) 3.23 -3.33 -3.00 -2.74 -3.20 0.37", "Zn 69 (4 O) 3.29 33.1 34.3 35.0 35.0 0.72", "Ga 24 (4 O) 3.59 -15.7 -14.4 -14.4 -15.0 0.55", "Ga 14 (4 O) 3.71 12.1 10.3 10.3 10.6 0.34", "In 5 (5 O) 3.84 -164 177 174 188 0.90", "Ga 12 (4 O) 3.86 15.9 15.8 15.7 16.5 0.28", "O 84 (Ga2Zn) 3.93 4.77 5.00 4.62 5.20 0.43", "Zn 35 (4 O) 3.97 33.2 31.3 31.8 31.8 0.93"]}, "run_times": ["r²SCAN ground state, with core levels and field gradients, in VASP, 2 runs (154 atoms): 355 to 434 s each on 16 vCPUs (AMD EPYC).", "LAK ground state, with core levels and field gradients, in VASP (154 atoms): 737 s on 16 vCPUs (Intel Xeon).", "HSE06 ground state, with core levels and field gradients, in VASP (154 atoms): 2,109 s on 16 vCPUs (Intel Xeon)."]}